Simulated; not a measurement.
{"formula": "FeNi6Rh2", "space_group": "C2/m", "property": "electric field gradients and quadrupole couplings", "method": {"name": "r²SCAN", "program": "our DFT code", "known_error": "In our tests on 74 crystals, none a known magnet or with a U, 83 quadrupole couplings lay typically 10% from the measured ones, but small ones can be far off, and in four salts with nearly degenerate d orbitals Fe's Mössbauer splittings were mostly 1.6 to 3 times too large."}, "notes": ["The gradients are for atoms at rest. Vzz is the tensor's principal value of largest size. A coupling is the size of eQVzz/h, for the isotope's tabulated quadrupole moment Q (Stone, IAEA, INDC(NDS)-0833, 2021). A site's number counts its element's sites in the structure's order.", "The gradients are those of the magnetic state, whose order, uneven filling of the orbitals or slight distortion can give a site a gradient or an asymmetry that the structure's symmetry forbids. Where it makes a site's atoms differ, the largest is given. An NQR line leaves out the hyperfine field of that order, which would split it.", "The remaining notes are on the crystal's structure and ground state.", "r²SCAN puts the magnetic metals Cr, Fe and Co too low in energy beside many of their compounds, so one that has been made can seem unstable, most of all where that element is among its competing phases.", "A non-collinear magnetic order, of which none was calculated, may be lower.", "r²SCAN can give a metal moments that are too large, or that the real one lacks, and can choose the wrong order."], "caution": "Some of these results are doubtful; see the notes after them.", "values": {"sites": {"Fe": {"Vzz_1e21_V_per_m2": 3.21, "asymmetry": 0.34}, "Ni1": {"Vzz_1e21_V_per_m2": 0.74, "asymmetry": 0.98, "isotope": "61Ni", "quadrupole_coupling_size_MHz": 2.91, "highest_NQR_line_MHz": 1.67}, "Ni2": {"Vzz_1e21_V_per_m2": -1.63, "asymmetry": 0.41, "Vzz_axis": "along a", "isotope": "61Ni", "quadrupole_coupling_size_MHz": 6.39, "highest_NQR_line_MHz": 3.28}, "Ni3": {"Vzz_1e21_V_per_m2": 1.3, "asymmetry": 0.78, "Vzz_axis": "at 32° to its shortest bond (to Ni)", "isotope": "61Ni", "quadrupole_coupling_size_MHz": 5.08, "highest_NQR_line_MHz": 2.78}, "Rh": {"Vzz_1e21_V_per_m2": -1.62, "asymmetry": 0.07}}}, "structure": {"cell": {"a": 10.847, "b": 3.559, "c": 5.695, "beta": 108.68}, "sites": [["Fe", "2a", 0, 0, 0], ["Ni", "4i", 0.1158, 0, 0.6748], ["Ni", "4i", 0.2239, 0, 0.3303], ["Ni", "4i", 0.33, 0, 0.0016], ["Rh", "4i", 0.4416, 0, 0.6681]], "relaxed_in": "r²SCAN", "starting_structure": "a calculated one from the Alexandria database"}, "ground_state": {"method": "r²SCAN", "program": "our DFT code", "energy_above_hull_meV_per_atom": 21, "magnetic_order": "ferromagnetic"}, "notes_on_the_results": {"notes": ["By Löwdin's projections, Ni1's d orbitals hold 8.77 electrons, and dxy + dx²−y² − (dxz + dyz)/2 − dz² is +0.01, with z along the axis of Vzz; Ni2's d orbitals hold 8.77 electrons, and dxy + dx²−y² − (dxz + dyz)/2 − dz² is −0.03, with z along the axis of Vzz; Ni3's d orbitals hold 8.77 electrons, and dxy + dx²−y² − (dxz + dyz)/2 − dz² is +0.06, with z along the axis of Vzz. These counts move charge from anions to cations, so they compare only between sites with like neighbours, and to about 0.03 electron. A positive imbalance makes Vzz more positive, but uneven p orbitals, which aren't counted, often outweigh it.", "The gradient at Ni1, Ni2 and Ni3 is less sure than the known error says. In our repeats of gradients over 0.3 × 10²¹ V/m² that passed our other checks, our DFT code's and VASP's sizes differed by over a quarter at 17 of 48 sites of Ni and 12 of 44 of Ir, against 4% of all others.", "At Fe and Rh, a coarser mesh of k-points may change the gradient by up to a quarter, or by 0.04 × 10²¹ V/m² where it is small.", "Where the asymmetry is near 1, Vzz's sign and axis say little.", "The remaining notes are on the crystal's structure and ground state.", "The ground state leaves out spin–orbit coupling, which is strong on Rh, and can change or remove the moments, and with them the order and any gap."]}, "run_times": {"this_property": ["Our DFT code, r²SCAN single point with electric field gradients, 2 runs (9 atoms, spin-polarised): 2.3 min (1,760 k-points) and 5.0 min (4,500 k-points) on 16 vCPUs (AMD EPYC).", "Our DFT code, r²SCAN single point (9 atoms, 972 k-points, spin-polarised): 1.9 min on 16 vCPUs (Intel Xeon).", "Together these used 2.5 vCPU-hours."]}}